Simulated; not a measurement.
{"formula": "C6H5AgN2O2S", "space_group": "P2_12_12_1", "property": "orbital make-up of the electronic states", "method": {"name": "r²SCAN+rVV10, with Löwdin's projections of the states", "program": "our DFT code", "known_error": "In our tests on 61 crystals, our DFT code and VASP agreed within 0.05 eV on a centre and 1 point on a share nine times in ten, but another choice of orbitals often changes a share by 10 to 60% of itself, and typically moves a centre by 0.1 eV, or by 0.3 for an early metal's d and 0.7 for a metal's p."}, "notes": ["Our DFT code projects the states on free atoms' orbitals, made orthogonal by Löwdin's method, and our own script averages over energy, so counts and shares are approximate.", "A shell's centre is the mean energy of the middle 80% of its filled states, over all its element's atoms, and its marks are the means around their 10% and 90% points. Its count includes its share of the bonds, so a formally empty shell has one too.", "What a shell has below the lowest energy that is counted, as in the 2s bands of N, O and F, is left out, so its count can be short.", "Energies are from the valence-band top, and states are counted down to −12 eV. A shell may have gaps between its marks, so its centre is a mean and needn't be a level. Weight in a distant band can pull a mark far out, and the centre too.", "The shares of the highest filled and the lowest empty state are means over any states that are degenerate with them. Those within 0.3 eV can differ, since a flatter band nearby can outweigh that state.", "The rest of the states lies in shells that aren't named, such as most elements' outer s, or in no orbital, as between the atoms. Most metals' empty p shells aren't projected on, so their neighbours' counts and shares take in part of that weight.", "The remaining notes are on the crystal's structure and ground state.", "r²SCAN+rVV10 puts Cu's and Ag's filled d levels too high, so such a compound's gap is typically 0.6 to 1.1 eV too narrow, and can close."], "structure": {"cell": {"a": 4.956, "b": 7.248, "c": 19.721}, "sites": [["Ag", "4a", 0.0837, 0.1243, 0.2022], ["C", "4a", 0.0165, 0.5849, 0.0159], ["C", "4a", 0.0366, 0.3214, 0.6702], ["C", "4a", 0.121, 0.6403, 0.8256], ["C", "4a", 0.1263, 0.9711, 0.3833], ["C", "4a", 0.2189, 0.4524, 0.0127], ["C", "4a", 0.2325, 0.3285, 0.0661], ["O", "4a", 0.0178, 0.5039, 0.854], ["O", "4a", 0.1614, 0.3599, 0.2918], ["N", "4a", 0.0591, 0.3361, 0.118], ["N", "4a", 0.1553, 0.0963, 0.4322], ["H", "4a", 0.0054, 0.1858, 0.5243], ["H", "4a", 0.1367, 0.3309, 0.6212], ["H", "4a", 0.1174, 0.7801, 0.5693], ["H", "4a", 0.1929, 0.3211, 0.7096], ["H", "4a", 0.1442, 0.5529, 0.47], ["S", "4a", 0.1552, 0.0276, 0.8138]], "relaxed_in": "r²SCAN+rVV10", "starting_structure": "a measured one from the Crystallography Open Database"}, "values": {"filled_shells": {"Ag 4d": {"electrons_per_atom": 9.9, "centre_eV": -1.75, "lower_mark_eV": -3.4, "upper_mark_eV": -0.5}, "C 2p": {"electrons_per_atom": 2.4, "centre_eV": -6.02, "lower_mark_eV": -9.2, "upper_mark_eV": -2.7}, "O 2p": {"electrons_per_atom": 4.7, "centre_eV": -3.65, "lower_mark_eV": -7.4, "upper_mark_eV": -0.7}, "N 2p": {"electrons_per_atom": 3.4, "centre_eV": -4.73, "lower_mark_eV": -9.5, "upper_mark_eV": -1.5}, "H 1s": {"electrons_per_atom": 0.6, "centre_eV": -6.43, "lower_mark_eV": -9.2, "upper_mark_eV": -3.6}, "S 3p": {"electrons_per_atom": 3.8, "centre_eV": -3.69, "lower_mark_eV": -7.5, "upper_mark_eV": -0.7}}, "shares_within_0.3_eV_of_the_valence_band_top_percent": {"Ag 4d": 42, "O 2p": 22, "S 3p": 16, "N 2p": 10, "C 2p": 5, "H 1s": 1, "the rest": 4}, "shares_within_0.3_eV_of_the_conduction_band_bottom_percent": {"C 2p": 60, "N 2p": 33, "Ag 4d": 1, "S 3p": 1, "O 2p": 1, "the rest": 5}, "shares_of_the_highest_filled_state_percent": {"Ag 4d": 44, "O 2p": 23, "S 3p": 12, "N 2p": 12, "C 2p": 4, "the rest": 4}, "shares_of_the_lowest_empty_state_percent": {"C 2p": 60, "N 2p": 31, "O 2p": 1, "S 3p": 1, "Ag 4d": 1, "the rest": 6}}, "ground_state": {"method": "r²SCAN+rVV10", "program": "our DFT code", "energy_above_hull_meV_per_atom": 267, "magnetic_order": "none"}, "notes_on_the_results": {"notes": ["The remaining notes are on the crystal's structure and ground state.", "Its volume ends 5% smaller than in the measured structure from which it began. The calculation leaves out thermal and zero-point expansion."]}, "run_times": {"this_property": ["Our DFT code, r²SCAN+rVV10 single point with density of states (68 atoms, 60 k-points, 264-point k-mesh for the density of states): 4.0 min on 16 vCPUs (AMD EPYC)."]}}